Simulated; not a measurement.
{"material": "amorphous Ta₃₉Si₃₇Hf₂₄ oxide", "family": "amorphous high-κ oxides", "design": {"base": "Ta", "second": "Si", "second_percent": 37, "third": "Hf", "third_percent": 24, "fourth": null, "fourth_percent": 0, "nitrogen": 0}, "nominal_atomic_percent": {"Hf": 7.51, "O": 68.7, "Si": 11.58, "Ta": 12.21}, "method": "One cell of this glass, which learned potentials quenched from the melt and DFT then relaxed. One cell's values scatter about the glass's. Springs kept the hot anions from pairing. So fast a quench leaves more disorder than a real glass has, and the composition may really crystallise or unmix. VASP then calculated the cells in r²SCAN+rVV10 at one k-point, without spin. A cell counts as relaxed if no force is over 0.15 eV/Å. A learned potential proposes how the ions follow a strain or a field, and directions in which it slides are pinned. That can leave one cell's modulus a fifth too high. The moduli are Voigt's averages, an upper bound. Neighbours are counted within 1.32 times the cation's usual distance to its three nearest anions, and their means are over the cations. The mean bond length averages each kind of bond's median. The formation energy is from the elements' crystals and molecules, whose runs had their own cutoff and k-meshes, with no correction. The electrons' responses are plain r²SCAN's. The spectrum is of independent electrons on a finer mesh, with the empty bands raised by HSE06's shift. Tauc's line is fitted where α is 30,000 to 200,000 per cm, and no gap is given where it ends well below the cells' lowest transitions. The index is at 633 nm, from ε∞ in a finite field, with that spectrum's dispersion.", "check_against_measurements": {"summary": "Against measurements on dense films and bulk glasses of oxides and oxynitrides, this method's mean error, and its root-mean-square error in a change, were: density 1% low and 5% (45 cases); Young's modulus 18% low and 21% (29 cases); index 1% high and 3% (34 cases); dielectric constant κ 3% low and 37% (76 cases); Tauc gap 13% low and 23% (31 cases, and 1 with no value). Over amorphous materials of all sorts, they were 1% high and 2% for 50 bond lengths, and 1% high and 13% for 53 coordination numbers. No formation energy or thermal conductivity was compared.", "properties": {"density": {"bar": "met", "least_change_taken_as_resolved": "12%"}, "Young's modulus": {"bar": "missed, with an error in a change of 21% (23% among films), against a bar of 11% and 64% for predicting no change", "least_change_taken_as_resolved": "26%"}, "refractive index": {"bar": "missed, with an error in a change of 4.1% among films, against a bar of 3.5% and 19% for predicting no change", "least_change_taken_as_resolved": "7%"}, "dielectric constant κ": {"bar": "missed, with an error in a change of 37% (45% among films), against a bar of 15% and 90% for predicting no change", "least_change_taken_as_resolved": "57%"}, "Tauc gap": {"bar": "missed, with an error in a change of 23%, against a bar of 9% and 39% for predicting no change", "least_change_taken_as_resolved": "26%"}, "mean bond length": {"bar": "missed, with an error in a change of 2.7% among films, against a bar of 2% and 22% for predicting no change", "least_change_taken_as_resolved": "4%"}, "mean coordination number": {"bar": "missed, with an error in a change of 13% (15% among films), against a bar of 10% and 69% for predicting no change", "least_change_taken_as_resolved": "17%"}}}, "atoms_in_the_cell": {"Hf": 7, "O": 66, "Si": 11, "Ta": 12}, "density_g_per_cm3": 5.782, "youngs_modulus_gpa": 91.649, "mean_coordination": 5.1, "mean_bond_length_angstrom": 1.893, "formation_energy_ev_per_atom": -3.132, "static_dielectric_constant": 10.291, "refractive_index": 1.838, "tauc_gap_ev": 4.948, "bulk_modulus_gpa": 60.079, "shear_modulus_gpa": 36.785, "electronic_dielectric_constant": 3.278, "hse06_gap_between_levels_at_gamma_ev": 4.868, "failures": [], "structure_from_the_learned_potential": {"cubic_cell_side_angstrom": 11.216, "positions_angstrom": {"Hf": [[5.104, 8.412, 11.132], [5.041, 6.798, 4.92], [9.165, 9.216, 4.435], [4.999, 4.411, 7.613], [6.16, 9.984, 5.77], [8.043, 6.439, 2.128], [4.953, 1.972, 4.839]], "O": [[0.478, 1.406, 4.127], [6.264, 7.258, 3.304], [8.941, 7.853, 3.074], [8.631, 4.712, 9.483], [5.585, 9.959, 7.633], [0.714, 6.762, 5.15], [2.0, 1.74, 6.303], [2.25, 10.809, 4.927], [6.907, 5.92, 8.005], [6.14, 6.682, 10.564], [7.113, 9.695, 3.802], [4.239, 3.92, 0.602], [3.685, 0.189, 8.692], [10.437, 0.816, 6.299], [4.339, 6.39, 6.912], [6.204, 0.914, 8.91], [1.339, 4.07, 9.312], [3.556, 3.154, 8.659], [6.52, 5.112, 1.671], [4.348, 8.065, 9.25], [6.532, 3.278, 7.89], [8.348, 8.008, 8.915], [6.386, 1.129, 6.245], [10.851, 5.667, 8.053], [4.244, 5.475, 3.496], [1.654, 9.742, 8.901], [10.968, 3.05, 7.677], [5.686, 2.841, 3.229], [0.665, 7.623, 10.17], [11.054, 8.417, 7.72], [3.882, 5.507, 9.191], [4.391, 3.406, 6.091], [1.824, 2.971, 0.363], [10.323, 2.238, 10.019], [2.54, 10.824, 2.279], [1.201, 1.133, 8.714], [6.834, 8.423, 1.2], [11.115, 4.284, 4.524], [2.353, 0.022, 10.909], [6.645, 7.844, 5.917], [0.323, 0.787, 1.065], [2.138, 5.749, 0.201], [4.561, 8.771, 5.019], [8.26, 10.035, 6.358], [11.128, 8.99, 4.193], [3.242, 8.068, 0.655], [3.128, 1.936, 4.026], [0.705, 7.054, 2.384], [6.437, 5.337, 5.4], [4.851, 9.417, 2.361], [1.671, 4.48, 6.637], [4.867, 11.151, 4.576], [2.161, 7.283, 8.021], [9.883, 10.604, 8.635], [9.184, 7.759, 6.127], [10.807, 4.466, 11.106], [8.897, 4.935, 3.126], [9.467, 11.123, 3.997], [9.301, 2.489, 4.412], [9.257, 5.169, 6.114], [10.518, 3.129, 2.189], [8.493, 1.658, 7.938], [5.405, 10.165, 10.369], [0.865, 9.401, 0.94], [2.439, 8.289, 3.759], [8.747, 6.538, 0.256]], "Si": [[10.184, 1.136, 4.684], [1.509, 10.887, 1.036], [2.223, 11.181, 9.306], [9.895, 3.761, 3.572], [1.083, 8.256, 8.729], [6.319, 8.798, 2.696], [5.207, 10.853, 8.925], [0.889, 7.786, 3.862], [6.88, 1.728, 7.697], [3.707, 6.941, 8.348], [1.927, 1.178, 4.777]], "Ta": [[0.021, 2.621, 0.554], [7.8, 6.406, 9.875], [0.009, 5.334, 6.104], [2.852, 4.339, 10.544], [7.728, 6.277, 6.364], [3.449, 9.926, 3.739], [1.464, 7.606, 0.703], [10.467, 4.264, 9.279], [9.274, 9.038, 7.67], [1.898, 2.949, 7.707], [5.046, 4.311, 2.285], [10.265, 1.191, 8.136]]}}, "structure_relaxed_by_dft": {"cubic_cell_side_angstrom": 11.118, "positions_angstrom": {"Hf": [[5.06, 8.377, 11.11], [4.889, 6.766, 4.879], [9.108, 9.09, 4.443], [5.023, 4.486, 7.538], [6.112, 9.914, 5.744], [7.902, 6.364, 2.11], [4.848, 1.952, 4.905]], "O": [[0.428, 1.381, 3.921], [6.142, 7.176, 3.282], [8.834, 7.676, 3.165], [8.594, 4.717, 9.371], [5.664, 9.847, 7.65], [0.686, 6.631, 5.091], [1.832, 1.72, 6.169], [2.187, 10.725, 4.846], [6.848, 5.955, 7.975], [6.101, 6.644, 10.536], [7.053, 9.6, 3.822], [4.184, 3.76, 0.664], [3.736, 0.218, 8.589], [10.376, 0.74, 6.127], [4.278, 6.434, 6.87], [6.268, 0.938, 8.876], [1.396, 3.952, 9.126], [3.676, 3.143, 8.775], [6.381, 5.042, 1.686], [4.29, 8.072, 9.238], [6.515, 3.295, 7.756], [8.319, 8.044, 8.991], [6.319, 1.108, 6.221], [10.81, 5.694, 7.947], [4.114, 5.395, 3.507], [1.67, 9.683, 8.789], [10.926, 3.115, 7.439], [5.695, 2.842, 3.388], [0.562, 7.587, 10.056], [10.961, 8.41, 7.582], [3.937, 5.487, 9.104], [4.045, 3.202, 6.332], [1.781, 2.928, 0.356], [10.267, 2.255, 9.83], [2.502, 10.736, 2.243], [1.276, 1.176, 8.572], [6.851, 8.343, 1.224], [10.972, 4.183, 4.429], [2.364, 0.035, 10.795], [6.561, 7.746, 5.808], [0.281, 0.762, 0.999], [2.171, 5.704, 0.06], [4.488, 8.749, 5.033], [8.204, 9.973, 6.303], [11.063, 8.885, 4.16], [3.201, 7.991, 0.692], [3.085, 1.967, 3.954], [0.69, 6.923, 2.354], [6.139, 5.185, 5.552], [4.824, 9.338, 2.313], [1.774, 4.524, 6.54], [4.808, 11.086, 4.528], [2.129, 7.218, 7.987], [9.855, 10.594, 8.566], [9.049, 7.652, 6.163], [10.785, 4.47, 10.95], [8.674, 4.867, 3.183], [9.358, 10.957, 3.837], [9.132, 2.401, 4.344], [9.124, 5.041, 6.097], [10.248, 3.104, 2.088], [8.511, 1.709, 7.767], [5.399, 10.141, 10.372], [0.849, 9.29, 0.906], [2.463, 8.14, 3.742], [8.744, 6.457, 0.305]], "Si": [[10.059, 1.071, 4.53], [1.478, 10.777, 0.988], [2.257, 11.114, 9.19], [9.706, 3.691, 3.52], [1.046, 8.213, 8.639], [6.285, 8.724, 2.696], [5.252, 10.787, 8.902], [0.897, 7.655, 3.822], [6.898, 1.746, 7.632], [3.675, 6.934, 8.33], [1.847, 1.19, 4.644]], "Ta": [[11.084, 2.593, 0.501], [7.771, 6.397, 9.836], [0.012, 5.179, 6.045], [2.887, 4.184, 10.425], [7.627, 6.18, 6.293], [3.403, 9.837, 3.697], [1.431, 7.472, 0.661], [10.431, 4.26, 9.13], [9.194, 9.022, 7.662], [2.145, 2.968, 7.524], [4.946, 4.203, 2.343], [10.304, 1.237, 7.941]]}}, "run_times": ["melt and quench on the learned potential PET-MAD-S 1.6 (with VASP's single points, to correct its pressure), 6 runs (96 to 102 atoms): 4,636 to 10,394 s each on 4 vCPUs (AMD EPYC, Intel Xeon).", "r²SCAN+rVV10 relaxation in VASP, 6 runs (96 to 102 atoms): 417 to 991 s each on 16 vCPUs (AMD EPYC).", "r²SCAN response to a field in VASP, 4 runs (96 to 102 atoms): 2,061 to 3,485 s each on 16 vCPUs (AMD EPYC).", "r²SCAN+rVV10 force constants in VASP, 4 runs (96 to 102 atoms): 797 to 1,098 s each on 16 vCPUs (AMD EPYC).", "r²SCAN+rVV10 elastic constants in VASP, 5 runs (96 to 102 atoms): 786 to 1,699 s each on 16 vCPUs (AMD EPYC, Intel Xeon).", "HSE06 levels in VASP, 4 runs (96 to 102 atoms): 161 to 320 s each on 16 vCPUs (AMD EPYC, Intel Xeon).", "r²SCAN optical spectrum in VASP, 4 runs (96 to 102 atoms): 556 to 878 s each on 16 vCPUs (AMD EPYC).", "r²SCAN response to a field in VASP (again, by damped steps, as the Born charges had missed their sum rule), 2 runs (96 atoms): 3,927 to 5,297 s each on 16 vCPUs (AMD EPYC).", "r²SCAN+rVV10 elastic constants in VASP, with no result: 1,281 s on 16 vCPUs (Intel Xeon)."]}